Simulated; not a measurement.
{"formula": "SeF", "space_group": "P1", "property": "Bader charges", "method": {"name": "r²SCAN+rVV10, with Bader's analysis of the density", "program": "our DFT code", "known_error": "In our tests on over 100 crystals, our DFT code's and VASP's mean charges of an element differed by 0.01 e in the median, and by about 0.3 e at most, in perchlorates, where our DFT code's match a calculation with all the electrons."}, "notes": ["Sites are numbered by element in the order of the structure's list, and are given only where an element's atoms differ by 0.05 e or more.", "A Bader charge is not an oxidation state: in a salt it's usually smaller, and in an alloy it also counts how the atoms share the space.", "Our own script averages the atoms' charges, and gives any maximum of the density on a bond between two like atoms of a non-metal or metalloid to those atoms.", "The remaining notes are on the crystal's structure and ground state.", "The gap of a halide in r²SCAN+rVV10 is typically 25 to 35% too narrow, by our tests."], "values": {"mean_charges_e": {"Se": 0.63, "F": -0.63}, "charges_of_unlike_sites_e": {"Se1": 2.38, "Se2": 0.05, "Se3": 0.04, "Se4": 0.06, "F1": -0.65, "F2": -0.66, "F3": -0.61, "F4": -0.61}, "mean_basin_volumes_Å3": {"Se": 26.2, "F": 16.0}}, "structure": {"cell": {"a": 4.804, "b": 5.07, "c": 7.655, "alpha": 99.57, "beta": 88.65, "gamma": 112.57}, "sites": [["Se", "1a", 0, 0, 0], ["Se", "1a", 0.1944, 0.5827, 0.5298], ["Se", "1a", 0.4647, 0.389, 0.3238], ["Se", "1a", 0.7128, 0.2199, 0.511], ["F", "1a", 0.3394, 0.1681, 0.8889], ["F", "1a", 0.6199, 0.874, 0.0803], ["F", "1a", 0.8264, 0.8786, 0.7907], ["F", "1a", 0.975, 0.3341, 0.0314]], "relaxed_in": "r²SCAN+rVV10", "starting_structure": "a calculated one from the Alexandria database"}, "ground_state": {"method": "r²SCAN+rVV10", "program": "our DFT code", "energy_above_hull_meV_per_atom": 52, "magnetic_order": "none"}, "notes_on_the_results": {"notes": ["The remaining notes are on the crystal's structure and ground state.", "Another structure of this formula, one from Alexandria in space group P1 too but with its atoms arranged differently, lies 19 meV per atom below the crystal."]}, "run_times": {"this_property": ["Our DFT code, r²SCAN+rVV10 single point with Bader charges (8 atoms, 252 k-points): 17 s on 16 vCPUs (AMD EPYC)."]}}